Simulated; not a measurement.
{"formula": "TiCoIrSi", "space_group": "F-43m", "property": "magnetic ground state among collinear orders", "method": {"name": "r²SCAN", "program": "dft", "known_error": "On insulators without a U in our tests, it told rightly whether a magnet has a net moment or is an antiferromagnet in 124 of 135, missed measured ordered moments by 0.4 μB on average, and gave an order to 9 of 22 that really have none. Its competing phases and elements may have used any of our builds. Put on one zero, their energies agreed within 0.13 meV per atom in nine of ten, but about one magnetic run in fifty ended in another state."}, "notes": ["The moments are spins alone, and a site's is that within a sphere whose radius is about 0.4 of its atom's shortest bond.", "The values with spin–orbit coupling rest on a further run, with no atom moved and the spins started along c. All the others leave it out.", "r²SCAN puts the magnetic metals Cr, Fe and Co too low in energy beside many of their compounds, so one that has been made can seem unstable, most of all where that element is among its competing phases."], "caution": "Some of these results are doubtful; see the notes after them.", "structure": {"cell": {"a": 5.933}, "sites": [["Ti", "4a", 0, 0, 0], ["Co", "4c", 0.25, 0.25, 0.25], ["Ir", "4d", 0.75, 0.75, 0.75], ["Si", "4b", 0.5, 0.5, 0.5]], "relaxed_in": "r²SCAN", "starting_structure": "a calculated one from the Open Quantum Materials Database"}, "values": {"magnetic_order": "ferromagnetic", "kind_of_order_is_decided_in_this_method": true, "net_moment_μB_per_formula_unit": 2.0, "magnetisation_T": 0.45, "site_moments_μB": {"Ti": 0.13, "Co": 1.66, "Ir": 0.22, "Si": 0.04}, "with_spin_orbit": {"sizes_of_spin_moments_μB": {"Co": 1.66, "Ir": 0.22}, "net_spin_moment_μB_per_formula_unit": 1.99}, "without_it_on_the_same_k_points": {"sizes_of_spin_moments_μB": {"Co": 1.66, "Ir": 0.22}, "net_spin_moment_μB_per_formula_unit": 2.0}, "list_of_orders": [{"order": "parallel spins", "energy_meV_per_magnetic_atom": 0}, {"order": "spins opposed in 1/4 of the Co–Co pairs at 4.20 Å and half at 5.93 Å", "energy_meV_per_magnetic_atom": 23}, {"order": "spins opposed in half of the Co–Co pairs at 4.20 Å and all at 5.93 Å", "energy_meV_per_magnetic_atom": 40}, {"order": "spins opposed in 2/3 of the Co–Co pairs at 4.20 Å and 1/3 at 5.93 Å", "energy_meV_per_magnetic_atom": 45}]}, "ground_state": {"method": "r²SCAN", "program": "dft", "energy_above_hull_meV_per_atom": 24}, "notes_on_the_results": {"notes": ["By their coarse meshes of k-points, the list's energies can be several meV off.", "This is the lowest state found from six collinear starts. The list's distances and energies, per Co, are from rougher runs with fewer k-points, on the structure relaxed from parallel spins. With the full k-points, and relaxed only where that promised a gain, the best other state of short period (spins opposed in half of the pairs at 4.20 Å and all at 5.93 Å) lies 40 meV per Co higher. An order that turns over less often, as with two layers up and two down, or unevenly, as with one spin in four, lies closer to parallel spins, at +23 meV per Co in the rougher runs, but isn't counted as the best other state. The list leaves out further states, from +47 up.", "Calculated moments can open a gap as narrow as this crystal's in one that is really a metal, as r²SCAN's do in TaSe₂, though a real gap may also be wider."]}}